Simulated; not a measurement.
{"formula": "La2PtSi3", "space_group": "P6/mmm", "property": "Bader charges", "method": {"name": "r²SCAN, with Bader's analysis of the density", "program": "our DFT code", "known_error": "In our tests on over 100 crystals, our DFT code's and VASP's mean charges of an element differed by 0.01 e in the median, and by about 0.3 e at most, in perchlorates, where our DFT code's match a calculation with all the electrons."}, "notes": ["Sites are numbered by element in the order of the structure's list, and are given only where an element's atoms differ by 0.05 e or more.", "A Bader charge is not an oxidation state: in a salt it's usually smaller, and in an alloy it also counts how the atoms share the space.", "Our own script averages the atoms' charges, and gives any maximum of the density on a bond between two like atoms of a non-metal or metalloid to those atoms.", "Electrons between the atoms, as in an electride, count as an atom's unless the density has a maximum there.", "The values leave out spin–orbit coupling."], "values": {"mean_charges_e": {"La": 1.55, "Pt": -1.76, "Si": -0.45}, "charges_of_unlike_sites_e": {"La1": 1.43, "La2": 1.59}, "mean_basin_volumes_Å3": {"La": 22.0, "Pt": 27.2, "Si": 20.3}}, "structure": {"cell": {"a": 8.281, "c": 4.447}, "sites": [["La", "1a", 0, 0, 0], ["La", "3f", 0.5, 0, 0], ["Pt", "2d", "1/3", "2/3", 0.5], ["Si", "6m", 0.166, 0.332, 0.5]], "relaxed_in": "r²SCAN", "starting_structure": "a calculated one, made by putting other elements into a structure from the Materials Project or the Crystallography Open Database and relaxing it with the learned potential PET-OMat"}, "ground_state": {"method": "r²SCAN", "program": "our DFT code", "energy_above_hull_meV_per_atom": 0, "magnetic_order": "none"}, "run_times": {"this_property": ["Our DFT code, r²SCAN single point with Bader charges (12 atoms, 396 k-points): 30 s on 4 vCPUs (AMD EPYC)."]}}